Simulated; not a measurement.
{"formula": "Ag2CuPS4", "space_group": "I-4", "property": "point defect", "of": {"defect": "Ag vacancy", "site": ["Ag", "2c", 0, 0.5, 0.25]}, "method": {"name": "HSE06 supercell at one k-point, with the atoms held where r²SCAN left them after a search in PBEsol, and corrected for its size", "program": "VASP 6.6.1, with our DFT code for the band gap and the permittivities, and pydefect 0.10.1 for the correction"}, "notes": ["A shallow level's depth isn't the hybrid's own, since the model takes its mass and permittivity from the study in r²SCAN.", "The remaining notes are on the crystal's structure and ground state.", "r²SCAN puts Cu's and Ag's filled d levels too high, so such a compound's gap is typically 0.6 to 1.1 eV too narrow, and can close."], "caution": "Some of these results are doubtful; see the notes after them.", "structure": {"cell": {"a": 5.645, "c": 10.004}, "sites": [["Ag", "2a", 0, 0, 0], ["Ag", "2c", 0, 0.5, 0.25], ["Cu", "2b", 0, 0, 0.5], ["P", "2d", 0, 0.5, 0.75], ["S", "8g", 0.1927, 0.27, 0.6307]], "relaxed_in": "r²SCAN", "starting_structure": "a calculated one from the Alexandria database"}, "values": {"host_band_gap_eV": 2.34, "stable_charges": [0, -1], "transition_levels": [{"charges": "0/-1", "above_valence_band_eV": 0.13, "below_conduction_band_eV": 2.21, "kind": "shallow acceptor"}]}, "ground_state": {"method": "r²SCAN", "program": "our DFT code", "energy_above_hull_meV_per_atom": 7, "magnetic_order": "none"}, "notes_on_the_results": {"notes": ["Charges from +1 to −1 were calculated, in a supercell of 48 atoms whose images lie 10.2 Å apart. There, at one mean-value k-point, away from Γ, VASP relaxed nine defect structures with PBEsol, and then, with r²SCAN, the best at each charge that the defect held. A relaxation stops, often at its first step in the second functional, once it is predicted to gain under 4 meV more in the first or 8 meV in the second, and that gain is counted. One that runs out of steps may have up to 50 meV left. The size correction (after Kumagai and Oba) uses a static permittivity taken as 9.2 to 10.2 by axis. In our DFT code's perturbation theory with r²SCAN a polar vibration is too near zero in frequency to fix the permittivity, and that vibration is taken as real and very soft. Of two sites it is on the one that is lowest at a charge of −1, by 0.21 eV in PBEsol. Its other charges were started only there, and on another site its levels may differ.", "VASP then ran HSE06 on three of the defect's structures and on the perfect cell, with the atoms held. Those are the states that were stable in r²SCAN or might become so, and the hybrid hasn't tested any other charge. The valence-band top is the perfect cell's highest level, moved by r²SCAN's step from its k-point to the true top, and the gap of 2.3 eV is HSE06's by our DFT code.", "As the Fermi level rises through the gap, the defect's charge goes from 0 to −1. (0/−1) is shallow: no deeper state of its hole was found, and a hydrogen-like model with a calculated band mass of 0.92 free-electron masses binds it by roughly 0.13 eV. No positive state was found to be stable in the gap (though the crossing (+1/−1) lies only 0.22 eV inside the valence band).", "Counting from the valence-band top, the study from r²SCAN's energies, in the same gap, has (0/−1) shallow, about 0.13 eV from the valence-band top by a hydrogen-like model.", "At a charge of −1, its 4 nearest S (at first 2.60 Å away) move about 0.1 Å inwards.", "In HSE06 some of the charge is in a band at a charge of 0, so that state is left out.", "These further numbers aren't settled. A state at a charge of 0 isn't counted, since some of the charge is in a band. If it is counted, then by HSE06's own states, at +1, 0 and −1, (0/−1) lies 0.24 eV above the valence-band top. The energy of so spread a hole depends on the cell. At its one k-point, the perfect crystal's highest filled level lies 0.08 eV below the valence-band top, and the hole gains up to 0.14 eV by exchange with itself."], "on_the_method": {"known_error": "This sort of defect wasn't checked systematically, but donors' levels deeper than 0.1 eV were 0.3 eV from measured ones on average, and anion vacancies' 0.5 eV."}}, "run_times": {"this_property": ["Our DFT code, r²SCAN single point (8 atoms, 4×4×4 k-mesh): 7 s on 4 vCPUs (AMD EPYC).", "Our DFT code, HSE06 single point with band energies (8 atoms, 4×4×4 k-mesh, bands at 1 k-point): 34 s on 16 vCPUs (AMD EPYC).", "Our DFT code, r²SCAN single point with band energies (8 atoms, 5×5×5 k-mesh, bands at 4 k-points): 8 s on 4 vCPUs (AMD EPYC).", "Our DFT code, r²SCAN DFPT Γ-point phonons, permittivity and Born charges with their ground state (8 atoms, 5×5×5 k-mesh, further k-points of its own for the field's response): 31 s on 16 vCPUs (AMD EPYC).", "pydefect, finite-size charge corrections, 10 runs: 2 to 3 s each on 4 vCPUs (AMD EPYC), summing to 23 s.", "Its runs, timed or not, include those on the perfect crystal, and the semilocal search for the defect's structures."]}}